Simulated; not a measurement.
{"formula": "Ca8RhZn2", "space_group": "C2/m", "property": "optical response and colour of a metal", "method": {"name": "r²SCAN", "program": "dft", "known_error": "In our tests on 21 metals, its reflectance near 633 nm missed the measured one by 4 percentage points in the median, but by 19 to 28 in copper, TiN and AuAl₂, and in an earlier test by 38 in VN."}, "notes": ["The spectrum is that of independent particles, without local fields or spin–orbit coupling. The free electrons' damping isn't calculated, but taken as 0.1 eV. The transitions between bands are smeared by 0.1 eV, and their lifetimes, which would smooth peaks and dips, are left out.", "A reflectance is a flat surface's at normal incidence, and the colour is that of its mirror reflection in daylight. They and ε are means over polarisations. The film is free-standing and has that mean ε, and the sunlight is AM1.5G. The sphere is far smaller than the wavelength, and a value for a range is a mean over photon energy.", "The lowest plasmon is taken as the first energy at which ε₁ rises through zero with an ε₂ under 2, or under 5 if that zero is sharp. The strongest peak of energy loss can lie far higher. Over 8 eV ε₁ often grazes zero, so the plasmon can be many eV wide, and another zero could have counted. Its energy hasn't been tested against measurement."], "structure": {"cell": {"a": 18.513, "b": 5.372, "c": 7.071, "beta": 108.02}, "sites": [["Ca", "4i", 0.0902, 0, 0.4159], ["Ca", "4i", 0.1556, 0, 0.9601], ["Ca", "4i", 0.2919, 0, 0.692], ["Ca", "4i", 0.4707, 0, 0.1991], ["Rh", "2a", 0, 0, 0], ["Zn", "4i", 0.3154, 0, 0.2825]], "relaxed_in": "r²SCAN", "starting_structure": "a calculated one from the Alexandria database"}, "values": {"unscreened_plasma_energy_of_free_electrons_eV": 2.55, "least_unscreened_plasma_energy_over_polarisations_eV": 2.37, "polarisation_of_plasmon_and_onset": "in the direction in which the crystal conducts best", "lowest_plasmon_eV": 9.83, "interband_onset_eV": null, "reflectance_percent": {"450 nm": 53, "550 nm": 56, "633 nm": 60, "650 nm": 60}, "permittivity_at_633_nm": {"ε1": -6.4, "ε2": 9.8}, "interband_ε2": {"0.5 eV": 72, "0.75 eV": 41, "1 eV": 24, "1.25 eV": 18, "1.5 eV": 14, "2 eV": 9.4, "3 eV": 4.6, "5 eV": 3.0}, "plasmonic_quality_−ε1/ε2_at_633_nm": 0.66, "colour_CIELAB": {"L*": 80, "a*": 0, "b*": 4, "C*": 4}, "sunlight_absorbed_by_an_opaque_piece_percent": 37, "daylight_through_a_10_nm_film_percent": 43, "width_of_hyperbolic_range_eV": 0.0, "absorption_of_a_small_sphere_in_water_um2_per_um3": {"400 to 700 nm": 40, "700 to 1350 nm": 7.7}, "mean_interband_ε2_from_800_to_2500_nm": 30}, "ground_state": {"method": "r²SCAN", "program": "dft", "energy_above_hull_meV_per_atom": 57, "magnetic_order": "none"}, "notes_on_the_results": {"notes": ["The free electrons' plasma energy is 2.55 eV (2.7 along b, 2.6 at 45° from a and 2.4 at 27° from c). The plasmon is given for light polarised in the direction in which the crystal conducts best. With the transitions between bands, the lowest plasmon lies at 9.83 eV, where that polarisation's ε₁ rises through zero and ε₂, with the free electrons' part, is 0.41.", "Up to 8 eV, the mean ε₂ of the transitions between bands has a local peak of 4.0 at 4.4 eV. For light polarised in the direction in which the crystal conducts best, the ε₂ of the transitions between bands is already over 1 at 0.3 eV, the lowest energy that is looked at, so no onset is given. A clear window, in which it stays under 1 just above the plasmon, is looked for only where the plasmon lies under 5 eV.", "At 633 nm, depending on the polarisation, the reflectance runs from 55 to 64%, a contrast of 9 points.", "Between 0.5 and 5 eV, a small sphere of it in water absorbs with its most prominent peak at 3.52 eV, where its cross-section for each volume is 85 μm² per μm³ and ε is −2.1 + 3.6i for the polarisation that absorbs most. The sphere's plasmon needs ε₁ near −3.5 and a small ε₂."]}, "run_times": {"this_property": ["r²SCAN single point with independent-particle optics (11 atoms, 200 k-points, 100-point k-mesh for the optics, 197 bands, k·p interpolation between the k-points): 60 s on 16 vCPUs (AMD EPYC)."]}}